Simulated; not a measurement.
{"formula": "Ta2CSeS", "space_group": "P3m1", "property": "plasma frequency and Fermi velocity", "method": {"name": "r²SCAN+rVV10", "program": "The DFT code and BoltzTraP2 26.3.1", "known_error": "In our tests on 28 metals, its plasma frequencies missed the measured ones by 13% in the median and were mostly too high, most of all in the magnets Fe and FeSn, at 1.7 and 2.6 times the measured."}, "notes": ["BoltzTraP2 interpolated the bands from 680 irreducible k-points. The sums over the Fermi surface are at 300 K, without spin–orbit coupling. The plasma frequency is Drude's, unscreened. All electrons are taken to have one mean free path λ, which isn't calculated. Correlations that make electrons heavier are left out."], "values": {"plasma_frequency_eV": 3.47, "rms_fermi_velocity_1e5_m_per_s": 6.46, "resistivity_times_mean_free_path_1e-16_ohm_m2": 27.7, "lowest_plasma_frequency_eV": 0.78, "highest_plasma_frequency_eV": 4.22, "resistivity_times_mean_free_path_along_best_axis_1e-16_ohm_m2": 18.8, "resistivity_times_mean_free_path_along_worst_axis_1e-16_ohm_m2": 456}, "structure": {"cell": {"a": 3.294, "c": 8.833}, "sites": [["Ta", "1a", 0, 0, 0], ["Ta", "1b", "1/3", "2/3", 0.2635], ["C", "1c", "2/3", "1/3", 0.1338], ["Se", "1a", 0, 0, 0.4661], ["S", "1b", "1/3", "2/3", 0.8188]], "relaxed_in": "r²SCAN+rVV10", "starting_structure": "a calculated one from the Open Quantum Materials Database"}, "ground_state": {"method": "r²SCAN+rVV10", "program": "dft", "energy_above_hull_meV_per_atom": 6, "magnetic_order": "none"}, "notes_on_the_results": {"notes": ["The plasma frequency is 4.22 eV in the ab plane and 0.78 along c, with a root mean square of 3.47. On their own k-mesh, these sums have 0.18 states per eV and atom at the Fermi level.", "The resistivity times λ is 18.8 × 10⁻¹⁶ Ω m² in the ab plane and 456 along c, with a harmonic mean of 27.7."]}, "run_times": {"this_property": ["r²SCAN+rVV10 single point with band energies, 2 runs (5 atoms, 576 k-points): 26 s (bands at 100 k-points) and 37 s (bands at 303 k-points) on 4 vCPUs (AMD EPYC).", "r²SCAN+rVV10 single point with band energies, 3 runs (5 atoms, 576 k-points): from 9 s to 12 s (both of those: bands at 320 k-points) on 16 vCPUs (AMD EPYC), summing to 32 s.", "BoltzTraP2, band interpolation and Boltzmann transport, 3 runs (5 atoms, 3 bands): from 4 s (303 irreducible k-points) to 5 s (680 irreducible k-points) on 4 vCPUs, summing to 14 s.", "Together these used 14 vCPU-minutes."]}}